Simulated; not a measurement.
{"formula": "ZrSnSe3", "space_group": "C2/m", "property": "relaxed structure and formation energy", "method": {"name": "r²SCAN+rVV10", "program": "dft"}, "notes": ["The values with spin–orbit coupling rest on a further run, with no atom moved. All the others leave it out.", "The hull is built from a list of measured and predicted phases of these elements, in the same method. Most of those were relaxed by a learned potential and then loosely by DFT, which in a few left the potential's cell as it was.", "In our tests the cohesive energies of 22 transition metals missed by 0.4 eV per atom on average, and a compound carries its elements' errors in proportion.", "A label such as Se1 counts that element's sites, in the structure's order.", "The formation energy is relative to ω-Zr (lower in r²SCAN+rVV10 than its usual form), grey Sn and trigonal Se."], "caution": "Some of these results are doubtful; see the notes after them.", "values": {"formation_energy_eV_per_atom": -1.051, "energy_above_hull_meV_per_atom": 84, "cohesive_energy_eV_per_atom": 4.56, "band_gap_eV": 0.81, "gap_is_direct": false, "least_direct_gap_eV": 0.85, "density_g_per_cm3": 5.12, "volume_Å3_per_atom": 28.97, "magnetic_order": "none", "formation_energy_with_spin_orbit_eV_per_atom": -1.047, "band_gap_with_spin_orbit_eV": 0.77, "least_direct_gap_with_spin_orbit_eV": 0.82, "dimensions_of_bonding": 3, "is_polar": false, "nearest_neighbours_Å": {"Zr–Se": 2.61, "Sn–Se": 2.71}, "neighbours": {"Zr": "6 Se at 2.61 to 2.80 Å [ZrSe₆ octahedron, angles 81 to 97°]", "Sn": "4 Se (2 at 2.71, 1 at 2.95 and 1 at 2.98 Å) [SnSe₄, all to one side, with angles of 83, 85, 91 and 163°]", "Se1": "3 Sn (2 at 2.71 and 1 at 2.95 Å) and 1 Zr at 2.80 Å", "Se2": "3 Zr (1 at 2.64 and 2 at 2.76 Å)", "Se3": "2 Zr at 2.61 Å (95° apart) and 1 Sn at 2.98 Å"}, "shortest_distances_of_other_pairs_Å": {"Zr–Zr": 3.85, "Sn–Sn": 3.86}, "lowest_mixture_of_other_formulas": [{"formula": "ZrSe2", "space_group": "P-3m1", "share_of_atoms": 0.6, "formation_energy_eV_per_atom": -1.57, "structure_is_from": "the Materials Project"}, {"formula": "SnSe", "space_group": "Pnma", "share_of_atoms": 0.4, "formation_energy_eV_per_atom": -0.478, "structure_is_from": "the Materials Project"}], "energy_above_that_mixture_meV_per_atom": 82}, "measured": ["Measured on SnZrSe3 (orthorhombic needle-like phase, Pnma): band gap 1.07 eV (powder, diffuse reflectance).", "Measured on SnZrSe3 (orthorhombic needle-like phase, Pnma): band gap 1.0 eV (single crystal, 300 K, spectroscopic ellipsometry)."], "structure": {"cell": {"a": 17.566, "b": 3.862, "c": 10.087, "beta": 122.13}, "sites": [["Zr", "4i", 0.1663, 0, 0.3127], ["Sn", "4i", 0.3691, 0, 0.1746], ["Se", "4i", 0.1737, 0, 0.0424], ["Se", "4i", 0.2036, 0, 0.6033], ["Se", "4i", 0.4517, 0, 0.7917]], "relaxed_in": "r²SCAN+rVV10", "before_relaxation": {"source": "a calculated one from the Alexandria database", "space_group": "C2/m", "cell": {"a": 17.617, "b": 3.903, "c": 10.109, "beta": 119.64}, "sites": [["Zr", "4i", 0.1653, 0, 0.3203], ["Sn", "4i", 0.3604, 0, 0.1678], ["Se", "4i", 0.1715, 0, 0.0452], ["Se", "4i", 0.2066, 0, 0.6109], ["Se", "4i", 0.4494, 0, 0.7742]]}}, "notes_on_the_results": {"notes": ["DFT reaches this structure both by itself and after a learned potential has taken the relaxation's first steps. No distortion of lower symmetry was looked for, except any that an order of spins or orbitals brings, so the crystal may be unstable against one.", "Through its 6 Se, Zr shares edges with 4 Zr, and corners with 5 Sn. Through its 4 Se, Sn shares edges with 2 Sn, and corners with 5 Zr and 2 Sn (Sn–Se–Sn 91°).", "The crystal lies 84 meV per atom above another structure of this formula, one built by analogy with a form of ZrSnS₃, in space group Pnma. That structure has a formation energy of −1.135 eV per atom and 27.1 Å³ per atom, and is listed with 20 atoms in its primitive cell. On its own mesh of k-points, that structure's gap is 0.9 eV in r²SCAN+rVV10 (a full calculation, which looks between those k-points, may find it up to 1 eV narrower, or closed).", "No moments survive from a start with parallel spins.", "The band gap is indirect, from a point near k = (0.52, 0, −0.15) to a point near k = (0.61, 0, −0.5). At their nearest, the two edges' k-points lie 0.24 Å⁻¹ apart. The least direct gap lies at a point near k = (0.67, 0, −0.5). Here k is in the reciprocal axes of the conventional cell.", "At its size, the gap in r²SCAN+rVV10 is typically 20 to 40% too narrow, by our tests, and can be under half the real one."], "on_the_method": {"known_error": "On compounds with a large volume per atom in our tests, it missed measured formation enthalpies by 0.06 eV per atom and volumes by 1.7% on average. Its competing phases and elements may have used any of our builds. Put on one zero, their energies agreed within 0.13 meV per atom in nine of ten, but about one magnetic run in fifty ended in another state."}}, "run_times": {"relaxation_and_ground_state": ["The learned potential PET-MAD, first guess at the structure, which DFT may not use (10 atoms): 16 s on 4 vCPUs (AMD EPYC).", "r²SCAN+rVV10 single point, 3 runs (10 atoms): from 8 s (40 k-points) to 22 s (36 k-points, spin-polarised) on 4 vCPUs (AMD EPYC), summing to 52 s.", "r²SCAN+rVV10 single point, 3 runs (10 atoms): from 9 s to 10 s (both of those: 160 k-points) on 16 vCPUs (AMD EPYC), summing to 28 s.", "r²SCAN+rVV10 relaxation, 2 runs (10 atoms): 9 s (40 k-points, 2 steps) and 12 s (81 k-points, 7 steps) on 16 vCPUs (AMD EPYC).", "r²SCAN+rVV10 relaxation (10 atoms, 24 k-points, 8 steps): 22 s on 4 vCPUs (AMD EPYC).", "r²SCAN+rVV10 single point with band energies, 2 runs (10 atoms, 81 k-points): 10 s (bands at 66 k-points) and 13 s (bands at 149 k-points) on 16 vCPUs (AMD EPYC).", "r²SCAN+rVV10 single point with band energies, 2 runs (10 atoms, 81 k-points, bands at 15 k-points): 16 to 18 s each on 4 vCPUs (AMD EPYC).", "r²SCAN+rVV10+SOC single point with band energies (10 atoms, 40 k-points, bands at 14 k-points): 13 s on 16 vCPUs (AMD EPYC).", "Together these used 31 vCPU-minutes."]}}